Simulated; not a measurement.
{"formula": "Co6RhPt", "space_group": "P4/mmm", "property": "magnetic ground state among collinear orders", "method": {"name": "r²SCAN", "program": "dft", "known_error": "On metals of V to Ni other than oxides and halides in our tests, it told rightly whether a magnet has a net moment or is an antiferromagnet in 82 of 96, made strong magnets' net moments 14% too large on average, and gave moments to 13 of 22 that have no magnetic order. Its competing phases and elements may have used any of our builds. Put on one zero, their energies agreed within 0.13 meV per atom in nine of ten, but about one magnetic run in fifty ended in another state."}, "notes": ["The moments are spins alone, and a site's is that within a sphere whose radius is about 0.4 of its atom's shortest bond.", "A label such as Co1 counts that element's sites, in the structure's order.", "The values with spin–orbit coupling rest on a further run, with no atom moved and the spins started along c. All the others leave it out.", "Moments that are too large can reverse the polarisation's sign, as they do in iron.", "r²SCAN puts the magnetic metals Cr, Fe and Co too low in energy beside many of their compounds, so one that has been made can seem unstable, most of all where that element is among its competing phases.", "In our tests r²SCAN made most magnetic metals' net moments too large, a few by over half. A weak moment can be several times too large, and even a large one may not be real.", "The magnetic orders were compared without spin–orbit coupling, which is strong on Rh, and can change which is lowest."], "caution": "Some of these results are doubtful; see the notes after them.", "structure": {"cell": {"a": 3.638, "c": 7.292}, "sites": [["Co", "1a", 0, 0, 0], ["Co", "1b", 0, 0, 0.5], ["Co", "4i", 0, 0.5, 0.2464], ["Rh", "1c", 0.5, 0.5, 0], ["Pt", "1d", 0.5, 0.5, 0.5]], "relaxed_in": "r²SCAN", "starting_structure": "a guess, made by putting other elements into another crystal's structure, and relaxing or resizing it with learned potentials"}, "values": {"magnetic_order": "ferromagnetic", "kind_of_order_is_decided_in_this_method": true, "net_moment_μB_per_formula_unit": 13.29, "magnetisation_T": 1.6, "site_moments_μB": {"Co1": 2.14, "Co2": 2.12, "Co3": 2.13, "Rh": 0.83, "Pt": 0.38}, "spin_polarisation_at_fermi_level_percent": -59, "with_spin_orbit": {"sizes_of_spin_moments_μB": {"Co": 2.11, "Rh": 0.82, "Pt": 0.37}, "net_spin_moment_μB_per_formula_unit": 13.18}, "without_it_on_the_same_k_points": {"sizes_of_spin_moments_μB": {"Co": 2.12, "Rh": 0.83, "Pt": 0.37}, "net_spin_moment_μB_per_formula_unit": 13.2}, "list_of_orders": [{"order": "parallel spins", "energy_meV_per_magnetic_atom": 0}, {"order": "spins opposed in 1/4 of the Co1–Co3 pairs at 2.55 Å, half of the Co3–Co3 pairs at 2.57 Å and none of the Co1–Co2 pairs at 3.64 Å (0.2 μB on Rh)", "energy_meV_per_magnetic_atom": 210}, {"order": "spins opposed in half of the Co1–Co3 pairs at 2.55 Å, none of the Co3–Co3 pairs at 2.57 Å and all of the Co1–Co2 pairs at 3.64 Å (0.2 μB on Rh)", "energy_meV_per_magnetic_atom": 214}, {"order": "spins opposed in all of the Co1–Co3 pairs at 2.55 Å, none of the Co3–Co3 pairs at 2.57 Å and none of the Co1–Co2 pairs at 3.64 Å", "energy_meV_per_magnetic_atom": 267}]}, "ground_state": {"method": "r²SCAN", "program": "dft", "energy_above_hull_meV_per_atom": 25}, "notes_on_the_results": {"notes": ["By their coarse meshes of k-points, the list's energies can be several meV off.", "The polarisation is averaged over about 0.1 eV, and is negative since it favours the minority spin.", "This is the lowest state found from 20 collinear starts. The list's distances and energies, per Co, are from rougher runs with fewer k-points, on the structure relaxed from parallel spins. With the two compared states relaxed and with the full k-points, the best other state lies 185 meV per Co higher. The list leaves out further states, from +259 up."]}}